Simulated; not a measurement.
{"formula": "MgTe", "space_group": "P6_3mc", "property": "the formation energy and the cohesive energy", "method": {"name": "the RPA on formation and cohesion, starting from the crystal as relaxed in r²SCAN+rVV10", "program": "VASP 6.6.1", "as_run": ["VASP calculated the energy by the RPA, with exact exchange, on r²SCAN's orbitals, for the structure that r²SCAN+rVV10 relaxed, and moved no atom."], "by_quantity": ["formation energy, cohesive energy: RPA"], "in_general": "Exact exchange plus correlation in the random-phase approximation (RPA), on r²SCAN's orbitals, for the relaxed crystal, its elements and most free atoms, without vibrations. It takes metals and magnets. In our tests it missed 41 measured formation enthalpies by 0.05 eV per atom on average, and r²SCAN by 0.07. Twelve light insulators' cohesive energies were 0.1 to 0.4 eV per atom below the measurements in Goldzak et al. (2022). VASP gives the exchange and correlation energies. In a second check, our DFT code repeats them for the crystal and most elements, but no free atom. Our own scripts combine and extrapolate runs with several cutoffs, k-meshes, boxes and frozen cores.", "caveats": ["The error is judged from the changes with the k-mesh and from tests against a second program. The cohesive energy's error also has an allowance for the free atoms, which is largest, and partly a guess, for an open d shell. Both errors leave out the RPA's own error.", "The RPA's orbitals, r²SCAN's and not PBEsol's, were chosen here partly because they matched measured energies and volumes slightly better, in tests that may have included this crystal."]}, "notes": ["VASP calculated the energy by the RPA, with exact exchange, on r²SCAN's orbitals, for the structure that r²SCAN+rVV10 relaxed, and moved no atom.", "The error is judged from the changes with the k-mesh and from tests against a second program. The cohesive energy's error also has an allowance for the free atoms, which is largest, and partly a guess, for an open d shell. Both errors leave out the RPA's own error. Between two forms of one formula the elements cancel, which usually leaves an error of 0.01 to 0.025 eV per atom. The calculations went as far as 32 k-points for MgTe."], "values": {"formation_energy_by_the_RPA_in_eV_per_atom": -1.1, "cohesive_energy_by_the_RPA_in_eV_per_atom": 2.9}, "structure": {"cell": {"a": 4.559, "c": 7.426}, "sites": [["Mg", "2b", "1/3", "2/3", 0], ["Te", "2b", "1/3", "2/3", 0.3762]], "relaxed_in": "r²SCAN+rVV10", "starting_structure": "a measured one from the Crystallography Open Database"}, "notes_on_the_results": {"notes": ["Formation energy by the RPA: −1.10 ± 0.03 eV per atom, from hcp Mg (space group P6_3/mmc) and trigonal Te (space group P3_121), whose energies were found beforehand. Solid Mg and Te are as r²SCAN+rVV10 relaxed them.", "r²SCAN+rVV10 itself gives a formation energy of −1.029 eV per atom.", "Cohesive energy by the RPA: 2.90 ± 0.05 eV per atom, from free atoms, without zero-point motion. For comparison, it gives 1.37 for hcp Mg and 2.22 for trigonal Te, in eV per atom.", "r²SCAN+rVV10 itself gives a cohesive energy of 3.19 eV per atom. All of these leave out spin–orbit coupling, which lowers a free atom of Te, whose shell is open. That alone would make a measured cohesive energy lower, by up to about 0.13 eV per atom."], "on_the_method": {"uncertainty_of_the_calculation": {"formation energy": "0.03 eV per atom", "cohesive energy": "0.05 eV per atom"}}}, "run_times": {"this_calculation": ["Choice of k-meshes: 1 s on 4 vCPUs (Intel Xeon).", "VASP, r²SCAN ground state, 6 runs (4 atoms): from 9 s (12 k-points) to 44 s (864 k-points) on 16 vCPUs, summing to 1.7 min.", "VASP, RPA@r²SCAN total energy with its ground state (4 atoms, 18 k-points, 540 eV cutoff, all bands, 360 eV response cutoff): 39 min on 32 vCPUs (Intel Xeon).", "VASP, EXX@r²SCAN energy with its ground state, 2 runs (4 atoms, 18 k-points): 19 to 31 s each on 16 vCPUs (AMD EPYC).", "VASP, RPA@r²SCAN total energy at reduced cutoffs with its ground state, 2 runs (4 atoms, 400 eV cutoff, bands to 220 eV, 150 eV response cutoff): 2.9 min (18 k-points) and 5.1 min (32 k-points) on 16 vCPUs.", "Together these used 24 vCPU-hours."]}}